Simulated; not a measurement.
{"material": "amorphous SiO₂/largely crystalline HfO₂ with an oxide layer of 50% La and 50% Lu, at 3.6×10¹⁴ cations/cm²", "family": "thinner and thicker dipole layers between amorphous silica and largely crystalline hafnia", "design": {"dopant": "Lu", "codopant": "La", "share": 50, "cations": 4}, "added_cations_1e14_per_cm2": {"La": 1.81, "Lu": 1.81}, "method": "Learned potentials made this structure. NEP89 quenched the two films, and PET-MAD relaxed them, and then, with every mass set to 25 u, melted the middle of the stack at 5000 K, held it at 3200 K for 4.5 ps, cooled it to 1400 K in 9 ps and then to 100 K, and relaxed it. r²SCAN at 500 eV (PAW, Γ point, dipole correction) then relaxed it for up to 12 steps, towards 0.12 eV/Å. Atoms tagged 0 stayed where the potentials put them, and those tagged 2 moved as one body. The undoped stacks' and crystalline oxides' values were calculated beforehand in the DFT code, with the same PAW files. A threshold shift is the vacuum step of a blank, which is the same stack with a layer of HfO₂, less this stack's. The blank's layer has as many cations as this one. What HSE06 adds to the blank is taken from a blank with eight. No cell was tested for whether bonds still join the silica to the hafnia.", "check_against_measurements": "At this dose the method failed its check. With La, Al and Y, mean shifts from the blank were 0.165 V off, where predicting no shift gives 0.166, though the three came out in the measured order. From the stack with no layer, which wasn't the check's zero, they were 0.05 V off. The measured values were interpolated or scaled from other doses, and the other elements and quantities are unchecked at this one. Measured with La alone, in other stacks: −55 mV for each 10¹⁴/cm² (Suarez-Segovia et al., IEEE Electron Device Letters), and −0.35 V from a cap of unknown dose (Sato et al., VLSI Symposium 2008). No measured shift was compared for Lu.", "limits": "There is no silicon channel, gate metal or fixed charge, and the layer was put at the interface by hand. The potentials have no explicit long-range electrostatics. PET-MAD's energies favour large dipoles more than r²SCAN's do, so it probably exaggerates differences between layers. The slab's free faces can set its gap. The melt's height is fixed by an assumed volume for each oxide, which the added thickness mostly repeats.", "note": "This is one small glass. Its step scatters from glass to glass by 0.6 to 1.2 V, depending on the layer, so only the mean of many is a prediction. A state's shares are as the DFT code divides it among the atoms, and another division would give other shares.", "zero_of_the_shifts": "The blank only adds HfO₂ to HfO₂, which should shift nothing, yet its vacuum step lies 0.21 ± 0.05 V from that of the stack with no layer, for an unknown cause. So the zero of these shifts is unsure by about that much, and those from the blank were mostly more negative than the measured ones.", "threshold_shift_of_all_cells_V": {"mean": -0.319, "standard_error": 0.07, "cells": 128, "mean_from_the_stack_with_no_layer": -0.106}, "r2SCAN": {"vacuum_step_hafnia_less_silica_eV": -2.116, "slab_gap_eV": 3.839, "highest_filled_state_shares": {"O": 0.94, "Si": 0.03, "Hf": 0.0, "La": 0.02, "Lu": 0.01}, "lowest_empty_state_shares": {"O": 0.43, "Si": 0.0, "Hf": 0.57, "La": 0.0, "Lu": 0.0}, "threshold_shift_V": 1.129, "largest_force_left_eV_per_angstrom": 0.088, "dopants": {"La": {"effective_coordination_number": 3.64, "oxygen_bond_angstrom": 2.332, "share_of_its_oxygens_on_Si": 0.56, "share_of_its_oxygens_on_Hf": 0.56}, "Lu": {"effective_coordination_number": 5.38, "oxygen_bond_angstrom": 2.223, "share_of_its_oxygens_on_Si": 0.5, "share_of_its_oxygens_on_Hf": 0.6}}, "Si_O_Si_bridges": 41, "oxygens_on_one_Si": 14, "O_O_bonds": 0}, "structure_from_the_learned_potentials": {"cell_angstrom": [10.5, 10.5, 28.0], "elements": "O O Si O O O O O O Si Si O Si Si Si O O O Si O O O Si O O O Si Si O O Si O O O Si O Si O O Si O O O O O Si O Si O Si Si O O Si Si Si O O O O O Si O O O O Si Si O O O O Hf Hf O Hf O O Hf O Hf O O Hf Hf O Hf O Hf O O O O O O Hf O O O O O Hf O Hf O O Hf Hf O O Hf O O O O O O O O O Hf O O O O Hf O O Hf Hf Hf O O Hf O Hf Hf O O O O O Hf O La O O O O O O Lu Lu La", "tags": "1000010001111101010001000001111010010001110111011001110010010001001010101112121211112221212222111111221111212121222121221211221211112222222211221111111111", "positions_angstrom": [[5.371, 4.633, 10.286], [2.27, 1.735, 8.498], [4.449, 5.534, 6.3], [8.019, 7.15, 5.308], [8.524, 3.012, 6.532], [1.835, 6.626, 11.159], [5.318, 6.712, 5.56], [0.569, 9.319, 8.748], [6.514, 10.289, 7.798], [2.747, 0.706, 9.697], [4.175, 8.969, 13.687], [5.844, 9.045, 9.878], [0.49, 1.152, 11.667], [3.596, 6.386, 17.783], [6.81, 8.898, 8.616], [8.199, 3.488, 11.004], [5.598, 1.404, 5.935], [8.34, 8.999, 9.221], [6.651, 0.181, 6.2], [6.735, 7.722, 7.506], [9.37, 0.597, 7.952], [7.359, 6.144, 15.872], [8.494, 4.187, 7.645], [1.124, 5.967, 8.424], [9.398, 8.479, 6.999], [2.342, 7.92, 7.277], [1.857, 1.486, 6.91], [9.646, 3.647, 10.295], [3.906, 1.354, 10.568], [5.287, 8.185, 14.57], [8.538, 10.03, 12.992], [7.057, 4.287, 8.345], [4.097, 5.608, 12.192], [2.818, 5.676, 6.206], [5.484, 4.293, 8.69], [5.114, 6.528, 17.327], [4.62, 2.615, 6.433], [8.17, 0.663, 5.763], [8.886, 5.684, 7.229], [6.128, 8.795, 11.44], [2.1, 5.46, 13.664], [5.947, 7.199, 11.446], [1.88, 10.378, 6.678], [5.061, 9.57, 12.399], [0.041, 2.433, 10.799], [1.325, 5.514, 10.012], [4.791, 5.529, 7.896], [2.713, 6.462, 12.528], [9.193, 8.962, 14.029], [1.972, 9.331, 7.912], [1.638, 6.504, 6.957], [10.343, 5.087, 10.618], [2.478, 5.881, 16.718], [5.593, 5.664, 11.568], [9.27, 1.555, 6.628], [6.573, 7.714, 5.886], [3.06, 7.929, 13.12], [0.367, 1.914, 6.351], [4.869, 4.063, 5.701], [7.558, 0.564, 13.85], [4.868, 2.918, 8.034], [9.285, 6.987, 6.346], [3.149, 9.836, 8.904], [6.805, 5.103, 12.463], [9.59, 3.572, 8.673], [6.321, 9.27, 5.413], [7.362, 3.561, 12.398], [9.541, 9.507, 8.255], [1.496, 0.34, 10.699], [3.066, 2.214, 6.113], [2.345, 4.302, 10.11], [0.346, 6.641, 5.955], [6.286, 4.315, 16.266], [0.733, 7.292, 17.538], [9.935, 0.561, 19.124], [3.165, 0.581, 21.155], [8.302, 3.449, 16.632], [8.415, 9.672, 20.676], [8.142, 9.646, 18.481], [6.664, 7.267, 22.689], [3.198, 4.431, 15.127], [6.055, 2.607, 12.417], [3.204, 0.342, 19.01], [9.868, 9.715, 15.902], [10.165, 5.828, 21.166], [3.161, 4.454, 22.64], [8.418, 3.164, 22.262], [0.257, 5.868, 18.88], [4.916, 8.415, 22.26], [0.396, 8.002, 15.674], [1.416, 6.944, 20.874], [4.914, 1.699, 20.869], [4.915, 6.946, 20.871], [3.163, 9.704, 22.623], [1.611, 3.306, 15.973], [8.255, 2.315, 18.38], [4.977, 9.553, 16.793], [6.341, 2.431, 15.389], [10.435, 5.603, 16.466], [10.109, 0.975, 14.863], [10.163, 7.266, 22.689], [3.165, 5.827, 21.166], [3.587, 2.66, 14.195], [0.967, 4.26, 17.732], [4.334, 3.878, 16.949], [5.057, 4.968, 14.848], [6.664, 5.831, 21.163], [4.376, 3.448, 18.839], [10.169, 2.014, 22.683], [8.41, 3.472, 13.665], [8.415, 8.418, 22.261], [3.44, 5.353, 19.03], [8.42, 4.423, 20.683], [1.419, 1.698, 20.864], [1.41, 9.67, 20.676], [9.977, 8.722, 18.014], [6.667, 9.71, 22.632], [2.451, 2.843, 18.53], [4.92, 9.671, 20.677], [10.17, 4.456, 22.64], [1.286, 1.122, 18.481], [3.165, 2.011, 22.689], [6.95, 0.739, 19.056], [6.401, 3.418, 18.387], [4.911, 4.42, 20.684], [4.914, 3.163, 22.264], [2.958, 7.842, 18.253], [6.666, 4.457, 22.634], [4.475, 9.274, 18.584], [6.242, 7.951, 16.303], [8.394, 2.053, 15.128], [10.297, 2.831, 18.329], [8.414, 6.947, 20.872], [10.167, 0.579, 21.156], [6.665, 2.017, 22.685], [1.415, 8.414, 22.26], [6.665, 0.581, 21.157], [3.168, 7.264, 22.692], [10.164, 9.708, 22.631], [8.416, 1.698, 20.869], [3.593, 10.359, 14.297], [1.183, 0.236, 16.747], [1.418, 3.163, 22.262], [1.415, 4.419, 20.681], [9.341, 6.327, 14.743], [8.509, 0.808, 16.996], [1.411, 1.757, 12.845], [7.589, 9.218, 11.953], [9.683, 0.301, 12.122], [6.477, 8.512, 18.597], [8.009, 8.894, 16.442], [1.861, 1.378, 14.869], [5.361, 1.293, 13.917], [3.337, 3.13, 11.707]]}, "structure_after_r2SCAN": {"cell_angstrom": [10.5, 10.5, 28.0], "elements": "O O Si O O O O O O Si Si O Si Si Si O O O Si O O O Si O O O Si Si O O Si O O O Si O Si O O Si O O O O O Si O Si O Si Si O O Si Si Si O O O O O Si O O O O Si Si O O O O Hf Hf O Hf O O Hf O Hf O O Hf Hf O Hf O Hf O O O O O O Hf O O O O O Hf O Hf O O Hf Hf O O Hf O O O O O O O O O Hf O O O O Hf O O Hf Hf Hf O O Hf O Hf Hf O O O O O Hf O La O O O O O O Lu Lu La", "tags": "1000010001111101010001000001111010010001110111011001110010010001001010101112121211112221212222111111221111212121222121221211221211112222222211221111111111", "positions_angstrom": [[5.386, 4.565, 10.291], [2.27, 1.735, 8.498], [4.449, 5.534, 6.3], [8.019, 7.15, 5.308], [8.524, 3.012, 6.532], [1.872, 6.575, 11.156], [5.318, 6.712, 5.56], [0.569, 9.319, 8.748], [6.514, 10.289, 7.798], [2.76, 0.699, 9.685], [4.22, 8.798, 13.7], [5.831, 9.007, 9.873], [0.489, 1.091, 11.635], [3.615, 6.089, 17.751], [6.81, 8.898, 8.616], [8.223, 3.469, 10.999], [5.598, 1.404, 5.935], [8.338, 9.002, 9.219], [6.651, 0.181, 6.2], [6.735, 7.722, 7.506], [9.37, 0.597, 7.952], [7.362, 5.873, 15.831], [8.494, 4.187, 7.645], [1.124, 5.967, 8.424], [9.398, 8.479, 6.999], [2.342, 7.92, 7.277], [1.857, 1.486, 6.91], [9.666, 3.616, 10.288], [3.926, 1.31, 10.573], [5.336, 7.962, 14.527], [8.596, 9.877, 12.928], [7.057, 4.287, 8.345], [4.136, 5.549, 12.187], [2.818, 5.676, 6.206], [5.484, 4.293, 8.69], [5.127, 6.248, 17.29], [4.62, 2.615, 6.433], [8.17, 0.663, 5.763], [8.886, 5.684, 7.229], [6.162, 8.683, 11.409], [2.144, 5.282, 13.616], [6.027, 7.086, 11.37], [1.88, 10.378, 6.678], [5.099, 9.414, 12.411], [0.04, 2.385, 10.79], [1.352, 5.482, 9.993], [4.791, 5.529, 7.896], [2.731, 6.349, 12.524], [9.277, 8.798, 13.938], [1.972, 9.331, 7.912], [1.638, 6.504, 6.957], [10.384, 5.041, 10.625], [2.499, 5.61, 16.675], [5.628, 5.574, 11.57], [9.27, 1.555, 6.628], [6.573, 7.714, 5.886], [3.057, 7.8, 13.16], [0.367, 1.914, 6.351], [4.869, 4.063, 5.701], [7.607, 0.381, 13.8], [4.868, 2.918, 8.034], [9.285, 6.987, 6.346], [3.149, 9.836, 8.904], [6.807, 4.998, 12.5], [9.59, 3.572, 8.673], [6.321, 9.27, 5.413], [7.386, 3.466, 12.389], [9.541, 9.507, 8.255], [1.512, 0.309, 10.673], [3.066, 2.214, 6.113], [2.377, 4.276, 10.076], [0.346, 6.641, 5.955], [6.304, 4.056, 16.224], [0.76, 6.983, 17.466], [9.971, 0.233, 19.065], [3.202, 0.219, 21.096], [8.328, 3.175, 16.621], [8.451, 9.311, 20.617], [8.198, 9.329, 18.396], [6.7, 6.906, 22.631], [3.225, 4.214, 15.086], [6.106, 2.485, 12.38], [3.232, 0.008, 18.958], [9.915, 9.493, 15.828], [10.201, 5.467, 21.107], [3.197, 4.093, 22.581], [8.455, 2.802, 22.204], [0.27, 5.548, 18.831], [4.953, 8.054, 22.201], [0.445, 7.768, 15.626], [1.453, 6.583, 20.815], [4.95, 1.337, 20.81], [4.952, 6.585, 20.813], [3.199, 9.343, 22.564], [1.636, 3.067, 15.918], [8.282, 2.001, 18.327], [4.986, 9.256, 16.753], [6.379, 2.19, 15.337], [10.461, 5.344, 16.409], [10.148, 0.773, 14.816], [10.2, 6.905, 22.63], [3.202, 5.466, 21.107], [3.616, 2.466, 14.134], [0.976, 3.954, 17.684], [4.348, 3.616, 16.888], [5.087, 4.724, 14.803], [6.7, 5.469, 21.104], [4.401, 3.133, 18.756], [10.205, 1.652, 22.624], [8.423, 3.319, 13.661], [8.452, 8.057, 22.202], [3.465, 5.032, 18.977], [8.456, 4.061, 20.624], [1.456, 1.337, 20.805], [1.447, 9.308, 20.617], [10.004, 8.406, 17.959], [6.704, 9.349, 22.573], [2.479, 2.523, 18.45], [4.957, 9.31, 20.618], [10.206, 4.095, 22.582], [1.323, 0.809, 18.43], [3.201, 1.649, 22.631], [6.993, 0.41, 19.002], [6.417, 3.099, 18.347], [4.947, 4.059, 20.625], [4.951, 2.802, 22.206], [2.973, 7.532, 18.238], [6.702, 4.096, 22.575], [4.504, 8.948, 18.527], [6.286, 7.666, 16.263], [8.44, 1.846, 15.079], [10.321, 2.519, 18.282], [8.45, 6.586, 20.813], [10.203, 0.218, 21.098], [6.701, 1.655, 22.627], [1.452, 8.052, 22.202], [6.701, 0.22, 21.099], [3.204, 6.903, 22.633], [10.201, 9.347, 22.572], [8.453, 1.336, 20.811], [3.639, 10.183, 14.31], [1.216, -0.028, 16.68], [1.454, 2.801, 22.203], [1.452, 4.057, 20.622], [9.347, 6.158, 14.687], [8.547, 0.515, 16.925], [1.388, 1.674, 12.838], [7.632, 9.08, 11.9], [9.701, 0.193, 12.054], [6.531, 8.195, 18.488], [8.057, 8.603, 16.336], [1.903, 1.167, 14.813], [5.402, 1.114, 13.815], [3.323, 3.078, 11.689]]}, "run_times": ["melt and quench of 2 cells with the learned potential PET-MAD, 64 runs (154 atoms): 2,233 to 4,545 s each on 4 vCPUs (AMD EPYC, Intel Xeon).", "r²SCAN relaxation, 128 runs (154 atoms): 103 to 852 s each on 16 vCPUs (AMD EPYC, Intel Xeon).", "HSE06 single point, 4 runs (154 atoms): 422 to 694 s each on 16 vCPUs (AMD EPYC)."]}